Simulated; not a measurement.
{"formula": "SrCrIrP2", "space_group": "I-4m2", "property": "Bader charges", "method": {"name": "r²SCAN, with Bader's analysis of the density", "program": "our DFT code", "known_error": "In our tests on over 100 crystals, our DFT code's and VASP's mean charges of an element differed by 0.01 e in the median, and by about 0.3 e at most, in perchlorates, where our DFT code's match a calculation with all the electrons."}, "notes": ["A Bader charge is not an oxidation state: in a salt it's usually smaller, and in an alloy it also counts how the atoms share the space.", "Our own script averages the atoms' charges, and gives any maximum of the density on a bond between two like atoms of a non-metal or metalloid to those atoms.", "Electrons between the atoms, as in an electride, count as an atom's unless the density has a maximum there.", "The values leave out spin–orbit coupling.", "The remaining notes are on the crystal's structure and ground state.", "r²SCAN can give a metal moments that are too large, or that the real one lacks, and can choose the wrong order."], "values": {"mean_charges_e": {"Sr": 1.45, "Cr": 0.94, "Ir": -0.7, "P": -0.84}, "mean_basin_volumes_Å3": {"Sr": 18.6, "Cr": 10.9, "Ir": 20.8, "P": 21.3}}, "structure": {"cell": {"a": 3.945, "c": 11.939}, "sites": [["Sr", "2a", 0, 0, 0], ["Cr", "2c", 0, 0.5, 0.25], ["Ir", "2d", 0, 0.5, 0.75], ["P", "4e", 0, 0, 0.3575]], "relaxed_in": "r²SCAN", "starting_structure": "a calculated one from the Alexandria database"}, "ground_state": {"method": "r²SCAN", "program": "our DFT code", "energy_above_hull_meV_per_atom": 0, "magnetic_order": "antiferromagnetic"}, "run_times": {"this_property": ["Our DFT code, r²SCAN single point with Bader charges (10 atoms, 486 k-points, spin-polarised): 22 s on 16 vCPUs (AMD EPYC)."]}}